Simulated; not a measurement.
{"formula": "Y2AgAu3", "space_group": "P4mm", "property": "electric field gradients and quadrupole couplings", "method": {"name": "r²SCAN", "program": "dft", "known_error": "These runs use's own PAW data, which differ from the ground state's."}, "notes": ["The gradients are for atoms at rest. Vzz is the tensor's principal value of largest size. A coupling is the size of eQVzz/h, for the isotope's tabulated quadrupole moment Q (Stone, IAEA, INDC(NDS)-0833, 2021). A site's number counts its element's sites in the structure's order.", "Spin–orbit coupling is left out, which can move the gradients at and beside Au. In our tests it moved some heavy elements' by next to nothing, and Bi's in Bi₂Se₃ by over half."], "caution": "Some of these results are doubtful; see the notes after them.", "values": {"sites": {"Y1": {"Vzz_1e21_V_per_m2": 0.74, "asymmetry": 0.0}, "Y2": {"Vzz_1e21_V_per_m2": -0.89, "asymmetry": 0.0}, "Ag": {"Vzz_1e21_V_per_m2": -1.72, "asymmetry": 0.0}, "Au1": {"Vzz_1e21_V_per_m2": -14.9, "asymmetry": 0.0, "Vzz_axis": "along c (along its bonds to Ag and Y)", "isotope": "197Au", "quadrupole_coupling_size_MHz": 197, "highest_NQR_line_MHz": 98.3}, "Au2": {"Vzz_1e21_V_per_m2": -12.3, "asymmetry": 0.0, "Vzz_axis": "along c (along its bonds to Au and Y)", "isotope": "197Au", "quadrupole_coupling_size_MHz": 163, "highest_NQR_line_MHz": 81.3}, "Au3": {"Vzz_1e21_V_per_m2": -9.25, "asymmetry": 0.0, "Vzz_axis": "along c (along its bonds to Au and Y)", "isotope": "197Au", "quadrupole_coupling_size_MHz": 122, "highest_NQR_line_MHz": 61.2}}}, "structure": {"cell": {"a": 3.733, "c": 9.034}, "sites": [["Y", "1a", 0, 0, 0], ["Y", "1b", 0.5, 0.5, 0.4897], ["Ag", "1a", 0, 0, 0.6693], ["Au", "1a", 0, 0, 0.3373], ["Au", "1b", 0.5, 0.5, 0.1591], ["Au", "1b", 0.5, 0.5, 0.8265]], "relaxed_in": "r²SCAN", "starting_structure": "a calculated one from the Open Quantum Materials Database"}, "ground_state": {"method": "r²SCAN", "program": "dft", "energy_above_hull_meV_per_atom": 0, "magnetic_order": "none"}, "notes_on_the_results": {"notes": ["By Löwdin's projections in the DFT code, Au1's d orbitals hold 9.62 electrons, and dxy + dx²−y² − (dxz + dyz)/2 − dz² is +0.02, with z along the axis of Vzz; Au2's d orbitals hold 9.63 electrons, and dxy + dx²−y² − (dxz + dyz)/2 − dz² is +0.02, with z along the axis of Vzz; Au3's d orbitals hold 9.66 electrons, and dxy + dx²−y² − (dxz + dyz)/2 − dz² is +0.02, with z along the axis of Vzz. These counts move charge from anions to cations, so they compare only between sites with like neighbours, and to about 0.03 electron. A positive imbalance makes Vzz more positive, but uneven p orbitals, which aren't counted, often outweigh it.", "The gradient at Au1, Au2 and Au3 is less sure than the known error says. Those of linear gold(I) were 11 to 38% too small, and those of square-planar gold(III) up to 1.9 mm/s off, most of all where the measured one is near zero.", "At Y1, Y2 and Ag, a coarser mesh of k-points may change the gradient by up to a quarter, or by 0.04 × 10²¹ V/m² where it is small."]}, "run_times": {"this_property": ["r²SCAN single point with electric field gradients (6 atoms, 3,072 k-points): 97 s on 4 vCPUs (Intel Xeon).", "r²SCAN single point with electric field gradients on a coarser k-mesh as a check (6 atoms, 1,440 k-points): 66 s on 4 vCPUs (Intel Xeon).", "r²SCAN single point (6 atoms, 726 k-points): 26 s on 4 vCPUs (AMD EPYC).", "Together these used 13 vCPU-minutes."]}}